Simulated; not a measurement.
{"film": "amorphous In–Zn oxide (In:Zn = 2:1)", "defect": "one H in an oxygen vacancy", "series": "Single H atoms in oxygen vacancies in amorphous In–Zn oxide (In:Zn = 2:1), from site to site", "method": "Plane-wave PAW DFT in our DFT code, at the one k-point (¼, ¼, ¼) and at the film's own fixed lattice. r²SCAN found the structures, with the middle of a smooth cutoff at 330 eV in the searches and then at 540 eV. HSE06, DD-PBE0 and HISS are single points at those structures, at 510 eV. DD-PBE0 has 1/ε∞ = 0.246 of exact exchange, by the film's calculated ε∞, and HISS is a double range-separated hybrid. An even number of electrons was relaxed without spin, and then tested for a lower magnetic state in r²SCAN, but in the hybrids only at saddles with a narrow gap. \"HSE06, relaxed\" is no single point, but has each structure converged again in HSE06. At each charge DFT relaxed starting structures about the site, and for a full shell that stayed there a learned potential proposed more. The lowest form at the site was taken, which needn't be the lowest in the cell. Where hops were searched, it then settled, step by step, into any lower minimum that it reaches with its electrons kept, either over less than 0.2 eV or, if that minimum is no hop away, by a way no higher than its lowest hop. Values are for the settled form unless they say otherwise. Only forms with the H on metal were searched, and a hydroxyl beside trapped electrons may lie lower. Further electrons count as the defect's if a metal within 4.2 Å of the H has a good share of them, so their trap may be a new bond beside it. Some starts at −1 moved metals or an O by 1 to 3 Å to make room for one, and how fast such a form arises is unknown. The learned potential followed up only the first round of those starts, and only where that gave a new or lower form. A formation energy has the Fermi level at the conduction edge, counts O from ½O₂ and H from ½H₂ at rest, and has Kumagai and Oba's correction for a charge's images. A level (q/q′) is the Fermi level at which those charges tie. Levels are counted from the same method's conduction edge in the perfect cell, with its atoms at rest, so a negative one is in the gap and a positive one in the band. That edge is at Γ, from a 2×2×2 mesh. Electrons that spread over more than a quarter of the atoms are the band's, and give no value. Atoms' shares and charges, lengths and harmonic wavenumbers are r²SCAN's. A free energy adds the ideal gas and three modes for each atom that comes or goes, and no other change in the film's vibrations or edges. To see whether the glass itself had relaxed, each full shell's form was undone, with any missing O put back in the best of up to 25 holes. A form one hop away wasn't, and may include such a gain. It's the end of one of the lowest few hops, and others may end lower. In, Ga and Zn count as bonded to O within 2.65, 2.35 and 2.5 Å, and to H within 2.45, 2.2 and 2.25. A bond to O is broken or made if it passes that by 0.15 Å on both sides. Coordinates are in Å from the O, the vacant site, the H or the middle of two H.", "film's_making": "The film is modelled by 8 cubic, periodic and stoichiometric cells of 168 atoms, with no surface and no hydrogen of their own. A learned potential cooled each from a melt, at 30 K/ps from 1,900 to 700 K, at no pressure. Most compositions were cooled more slowly, but those like this one then tend to crystallise. r²SCAN relaxed the cells to zero pressure, though a cube keeps a shear stress of about 1 GPa, and aged them: it put a vacancy (neutral, and +2) or a proton at each O, or a hydride beside each metal atom, relaxed, undid that and relaxed again, and kept any form that was over 0.04 eV lower with no O–O or metal–metal bond. A wider search can still find lower ones. A sputtered or ALD film isn't made so, and its structure may differ.", "known_errors": "At 34 sites r²SCAN's search was repeated with twice the effort and another seed. Of their 60 forms, 49 kept their energy within 0.05 eV. Seven came out lower, by up to 0.4 eV (about 30% of r²SCAN's gap), and four higher, by up to 0.75. Forms in five compositions were relaxed again in cells eight times as large, in r²SCAN at the lower cutoff and with no new search. Some bare vacancies then gave their electrons to the band, and fell by 0.4 to 1.5 eV (30% of r²SCAN's gap or more), so the small cell can hold forms that a film wouldn't. They were all three neutral ones whose filled level lay within 0.3 eV of the conduction edge, three of 13 from there to 0.7, and seven of nine at +1 within 0.6, but none of 13 deeper forms. With electrons kept at the defect, 39 levels moved by 0.05 eV (root mean square; 4% of that gap), and 81 formation energies by 0.06, but 20 others, in which more than five atoms move over 0.5 Å, by 0.18 (15%). At the same structures, 16 r²SCAN levels differed in VASP by 0.04 eV, and 40 formation energies by 0.07 (root mean squares; 3 and 5% of the gap). From each method's conduction edge, 29 levels lay on average 0.57 eV higher in r²SCAN than in the RPA with G₀W₀'s edge, and 0.40 higher in HSE06 (19 and 14% of G₀W₀'s gap). DD-PBE0's and HISS's differed from the RPA's by 2 and 5% of it (root mean squares), though their gaps are 17% wider. Those tests were made before starts that rearrange the film were added at −1. With about twice the starts, that form's energy then stayed within 0.05 eV at 11 of 16 sites, fell at two, by up to 0.7 eV (about half of r²SCAN's gap), and rose at three, by up to 0.5. In cells eight times as large, 20 forms with two electrons trapped beside one H were relaxed again too. Five of the nine whose filled level lay over r²SCAN's conduction edge or within 0.3 eV of it gave them to the band, but none of 11 deeper ones. With their electrons kept, their levels moved by 0.05 eV (root mean square; 3% of r²SCAN's gap). ", "lab_check": "We found no measured thermodynamic level or formation energy of this defect in an amorphous film, so those and their trends with composition are unchecked. In crystalline ZnO, r²SCAN makes H on an O site a shallow donor, as is observed. Five of hydrogen's harmonic wavenumbers in crystalline ZnO and In₂O₃ were 5.3% from measured ones in r²SCAN (root mean square, with the stretches' anharmonicity taken out), which just misses our bar of 5%. This defect's two were 8% low and 5% high. HSE06's gap of amorphous InGaZnO₄ is 21% under measured ones, and DD-PBE0's and HISS's are 8 to 9% over.", "cell": {"atoms": "In48 Zn24 O96", "side_Å": 13.0, "film's_density_g/cm³": 6.48}, "site": "cell 2, site 166 (In3Zn), an O that was chosen at random, apart from its cell's others", "that_O_in_the_perfect_film": {"its_metals_(and_how_many_O_each_has)": "Zn at 1.91 Å (4 O), In at 2.14 Å (5 O), In at 2.16 Å (6 O), In at 2.21 Å (5 O)", "Bader_charge_e": -1.3, "electron's_potential_energy_over_the_mean_at_O_eV": 0.1, "atoms_within_3.5_Å_xyz": "O 0.00 0.00 0.00; Zn -0.69 1.32 -1.19; In -0.34 -0.54 2.04; In 1.98 0.81 0.33; In -1.03 -1.75 -0.86; O -1.19 -0.30 -2.37; O -0.45 -2.53 1.04; O 1.28 0.81 2.40; O 2.67 -1.14 0.43; O -2.35 0.05 1.83; O 0.66 -2.73 -1.57; O 1.28 2.93 0.40; O -1.96 2.62 -0.25; In 1.62 -2.97 0.39; O 2.71 1.51 -1.48"}, "cell's_gap_eV": {"r²SCAN": 0.71, "HSE06": 1.81, "DD-PBE0": 2.46, "HISS": 2.69, "HSE06, relaxed": 1.94}, "calculated_static_permittivity_in_the_correction": 14.2, "charges": [{"charge": "+1", "starting_structures": "28", "hydrogen_is": "H on metal", "hydrogen": [{"nearest_O_Å": 2.491, "its_metals": "Zn at 1.62 Å (3 O), In at 2.13 Å (5 O), In at 2.23 Å (5 O)", "Bader_charge_e": -0.48}], "from_the_chosen_site_Å": 0.37, "film's_change": {"furthest_move": "O by 0.87 Å", "move_over_0.5_Å": "2 O", "bonds_broken": "1 In–O", "bonds_made": "2 In–O and 1 Zn–O"}, "H's_wavenumbers_cm⁻¹": [1624, 779, 623], "of_which_the_images'_correction_in_r²SCAN_eV": 0.09, "a_lower_form_one_hop_away": {"hop": "from H on metal to a hydroxyl", "barrier_in_r²SCAN_eV": 1.6}, "to_add_for_a_free_energy_eV": {"for its O, against 0.2 bar of O₂": {"100 °C": -0.4}, "for its H, against 0.05 bar of H₂": {"100 °C": 0.3}, "note": "Those two gases can't be in equilibrium together. In H₂, water sets a far lower potential for O, which wasn't calculated."}}, {"charge": "0", "starting_structures": "11, of which 7 gave electrons to the conduction band and 1 trapped their charge elsewhere in the film", "hydrogen_is": "H on metal", "hydrogen": [{"nearest_O_Å": 2.241, "its_metals": "Zn at 1.73 Å (4 O), In at 1.83 Å (4 O)", "Bader_charge_e": -0.42}], "trapped_electrons": {"of_the_highest_filled_level": "In with 4 O has 19% (and gains 0.40 e), Zn with 3 O has 16% (and gains 0.25 e)", "closest_of_those_metals": "In–Zn at 2.73 Å, against 3.12 in the perfect film"}, "from_the_chosen_site_Å": 2.65, "film's_change": {"furthest_move": "O by 0.59 Å", "move_over_0.5_Å": "1 O"}, "trapped_electrons'_Kohn–Sham_level_eV": {"r²SCAN": 0.12, "HSE06": -0.4, "DD-PBE0": -1.02, "HISS": -0.99}}, {"charge": "−1", "starting_structures": "113, of which 75 gave electrons to the conduction band and 1 went to another place or bonding", "hydrogen_is": "H on metal", "hydrogen": [{"nearest_O_Å": 2.551, "its_metals": "Zn at 1.64 Å (3 O), In at 1.91 Å (5 O)", "Bader_charge_e": -0.49}], "trapped_electrons": {"of_the_highest_filled_level": "In with 4 O has 20% (and gains 0.64 e), In with 4 O has 11% (and gains 0.35 e)", "closest_of_those_metals": "In–In at 2.80 Å, against 3.23 in the perfect film"}, "from_the_chosen_site_Å": 0.44, "film's_change": {"furthest_move": "O by 1.35 Å", "move_over_0.5_Å": "2 O", "bonds_broken": "1 In–O", "bonds_made": "2 In–O"}, "H's_wavenumbers_cm⁻¹": [1644, 1044, 573], "trapped_electrons'_Kohn–Sham_level_eV": {"r²SCAN": 0.25, "HSE06": -0.18, "DD-PBE0": -0.78, "HISS": -0.59, "HSE06, relaxed": -0.33}, "of_which_the_images'_correction_in_r²SCAN_eV": 0.08, "to_add_for_a_free_energy_eV": {"for its O, against 0.2 bar of O₂": {"100 °C": -0.4}, "for its H, against 0.05 bar of H₂": {"100 °C": 0.32}, "note": "Those two gases can't be in equilibrium together. In H₂, water sets a far lower potential for O, which wasn't calculated."}}], "level_(+1/−1)_from_the_conduction_edge_eV": {"r²SCAN": 0.98, "HSE06": 0.87, "DD-PBE0": 0.59, "HISS": 0.68, "HSE06, relaxed": 0.83}, "that_level_with_the_lower_forms_one_hop_away_eV": {"r²SCAN": 1.15, "HSE06": 1.1, "DD-PBE0": 0.8, "HISS": 0.82, "HSE06, relaxed": 1.06}, "stable_charge_at_the_conduction_edge,_before_any_hop": {"r²SCAN": "+1", "HSE06": "+1", "DD-PBE0": "+1", "HISS": "+1", "HSE06, relaxed": "+1"}, "those_methods_agree_on_it": true, "formation_energy_of_this_site's_vacancy_with_no_H,_before_any_settling_elsewhere,_by_charge_eV": {"+2": {"r²SCAN": 1.82, "HSE06": 1.9, "DD-PBE0": 2.48, "HISS": 2.92, "HSE06, relaxed": 2.01}, "0": {"r²SCAN": 3.36, "HSE06": 3.23, "DD-PBE0": 3.26, "HISS": 3.76, "HSE06, relaxed": 3.27}}, "energy_of_filling_it_from_H₂,_for_each_H,_with_electrons_at_the_conduction_edge_eV": {"from charge 0 to +1": {"r²SCAN": -0.95, "HSE06": -0.93, "DD-PBE0": -0.66, "HISS": -0.97, "HSE06, relaxed": -0.85}, "from charge +2 to +1": {"r²SCAN": 0.59, "HSE06": 0.4, "DD-PBE0": 0.11, "HISS": -0.13, "HSE06, relaxed": 0.41}}, "notes": ["At charge 0, in r²SCAN, HSE06 and relaxed HSE06, the highest filled level lies over the conduction edge or within 0.6 eV of it, so in a larger cell the band may take its electrons.", "At charge 0, relaxing in HSE06 led to another structure, with a move of 0.8 Å, so that has no value.", "At charge −1, in r²SCAN and HSE06, the highest filled level lies over the conduction edge or within 0.3 eV of it, so in a larger cell the band may take its electrons.", "HSE06's relaxation of the perfect film moved an atom by 0.8 Å, so its formation energies may include a change of the film's own."], "note_on_the_runs": "A run of rough relaxations has up to four, with the time of all and the steps of the longest.", "run_times": ["rough r²SCAN relaxations of a search, in our DFT code, 60 runs (168 atoms): 47 to 2,436 s each on 4 vCPUs (AMD EPYC, AMD EPYC 9755, Intel Xeon).", "relaxations with a learned potential, and not DFT, 2 runs (168 atoms): 8 s each on one shared H100.", "r²SCAN relaxation and single point, in our DFT code, 7 runs (168 atoms): 164 to 1,339 s each on 8 vCPUs (AMD EPYC, AMD EPYC 9755, Intel Xeon).", "single points in HSE06, DD-PBE0, HISS, with the search for lower states, in our DFT code, 3 runs (168 atoms): 44 to 159 s each on one H100.", "HSE06 relaxation and single point, in our DFT code, 3 runs (168 atoms): 22 to 60 s each on one H100.", "rough r²SCAN relaxations of a search, in our DFT code (168 atoms): 67 s on 8 vCPUs (AMD EPYC).", "single points in HSE06, DD-PBE0, HISS, with the search for lower states, in our DFT code, 2 runs (168 atoms): 48 to 50 s each on one H200.", "HSE06 relaxation and single point, in our DFT code, 2 runs (168 atoms): 24 to 26 s each on one H200.", "r²SCAN force constants by finite differences, in our DFT code, 3 runs (168 atoms): 160 to 429 s each on 8 vCPUs (AMD EPYC, AMD EPYC 9755).", "the molecule O₂ in each method, in our DFT code (2 atoms): 246 s on 8 vCPUs (AMD EPYC).", "the molecule H₂ in each method, in our DFT code (2 atoms): 141 s on 8 vCPUs (AMD EPYC).", "single points in r²SCAN, HSE06, DD-PBE0, HISS, with the search for lower states, in our DFT code (168 atoms): 145 s on one H200.", "single points in HSE06, with the search for lower states, in our DFT code (168 atoms): 40 s on one H200."]}